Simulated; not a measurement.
{"formula": "CaCr2O7", "space_group": "P2_1", "property": "Bader charges", "method": {"name": "r²SCAN, with Bader's analysis of the density", "program": "our DFT code", "known_error": "In our tests on over 100 crystals, our DFT code's and VASP's mean charges of an element differed by 0.01 e in the median, and by about 0.3 e at most, in perchlorates, where our DFT code's match a calculation with all the electrons."}, "notes": ["Sites are numbered by element in the order of the structure's list, and are given only where an element's atoms differ by 0.05 e or more.", "A Bader charge is not an oxidation state: in a salt it's usually smaller, and in an alloy it also counts how the atoms share the space.", "Our own script averages the atoms' charges, and gives any maximum of the density on a bond between two like atoms of a non-metal or metalloid to those atoms.", "The remaining notes are on the crystal's structure and ground state.", "In a chromate or an alkali metal's vanadate, the gap in r²SCAN can be too wide, as four were by 15 to 23% in our tests."], "caution": "The crystal's structure or ground state is in some doubt; see the notes after the results.", "values": {"mean_charges_e": {"Ca": 1.67, "Cr": 2.21, "O": -0.87}, "charges_of_unlike_sites_e": {"O1": -0.94, "O2": -0.82, "O3": -0.88, "O4": -0.93, "O5": -0.95, "O6": -0.67, "O7": -0.9}, "mean_basin_volumes_Å3": {"Ca": 11.9, "Cr": 7.4, "O": 18.4}}, "structure": {"cell": {"a": 7.214, "b": 7.249, "c": 6.744, "beta": 104.86}, "sites": [["Ca", "2a", 0.0325, 0, 0.1294], ["Cr", "2a", 0.0872, 0.502, 0.3526], ["Cr", "2a", 0.4291, 0.587, 0.7512], ["O", "2a", 0.0364, 0.6785, 0.1978], ["O", "2a", 0.0466, 0.9976, 0.492], ["O", "2a", 0.2919, 0.5148, 0.8904], ["O", "2a", 0.052, 0.3227, 0.2019], ["O", "2a", 0.32, 0.51, 0.4936], ["O", "2a", 0.435, 0.8035, 0.7506], ["O", "2a", 0.3572, 1.0007, 0.1752]], "relaxed_in": "r²SCAN", "starting_structure": "a calculated one from the Materials Project"}, "ground_state": {"method": "r²SCAN", "program": "our DFT code", "energy_above_hull_meV_per_atom": 41, "magnetic_order": "none"}, "notes_on_the_results": {"notes": ["The basins leave out 9% of the cell, where the density is under 0.001 electrons per bohr³.", "The remaining notes are on the crystal's structure and ground state.", "The crystal's relaxation moved far from the starting structure."]}, "run_times": {"this_property": ["Our DFT code, r²SCAN single point with Bader charges (20 atoms, 120 k-points): 25 s on 16 vCPUs (Intel Xeon)."]}}